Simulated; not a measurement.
{"formula": "MgMoTeO6", "space_group": "P2_12_12", "property": "dielectric response", "method": {"name": "r²SCAN perturbation theory for the field, and r²SCAN+rVV10 finite displacements for the vibrations, at 0 K", "program": "dft", "known_error": "In our tests against measurements, in r²SCAN, electronic permittivities under 5, in transition metals' compounds, were typically 10% off (4 crystals), and static ones under 20 were 4% off (85, mostly measured at room temperature)."}, "notes": ["The indices and the reflectance, at normal incidence, hold well below the gap and above the vibrations, and the polarisability is by Clausius and Mossotti's relation. A single permittivity is a mean over directions, and the single index and the reflectance follow from the mean electronic permittivity. The principal indices are listed lowest first, and the birefringence is their spread.", "Tensors have x along a and y in the plane of a and b, and a Born tensor is that of the atom at its site's listed position, with a row for each direction of the field. An element's sites are numbered in the structure's order.", "The listed frequencies are harmonic, at Γ and transverse, with each degenerate set given once. Stability away from Γ wasn't calculated.", "The static permittivity is for a cell that keeps its shape, so it leaves out any part from a piezoelectric strain.", "The values leave out spin–orbit coupling.", "The remaining notes are on the crystal's structure and ground state.", "In a wide-gap oxide of Ti, V, Nb, Ta, Mo or W, the gap in r²SCAN+rVV10 is typically 0 to 15% below the measured edge of absorption, by our tests."], "structure": {"cell": {"a": 5.02, "b": 5.255, "c": 8.816}, "sites": [["Mg", "2a", 0, 0, 0.0317], ["Mo", "2b", 0, 0.5, 0.6889], ["Te", "2b", 0, 0.5, 0.2465], ["O", "4c", 0.1492, 0.2831, 0.5721], ["O", "4c", 0.2233, 0.671, 0.1065], ["O", "4c", 0.2346, 0.1733, 0.2068]], "relaxed_in": "r²SCAN+rVV10", "starting_structure": "a measured one from the Crystallography Open Database"}, "values": {"static_permittivity": 14.4, "electronic_permittivity": 4.23, "ionic_permittivity": 10.1, "refractive_index": 2.06, "principal_refractive_indices": [1.866, 2.111, 2.179], "birefringence": 0.312, "reflectance_below_the_gap": 0.119, "electronic_polarisability_Å3_per_formula_unit": 14.4, "static_permittivity_tensor": [[15.6, 0, 0], [0, 21.0, 0], [0, 0, 6.48]], "electronic_permittivity_tensor": [[4.45, 0, 0], [0, 4.75, 0], [0, 0, 3.48]], "born_charges_e": [{"site": "Mg", "mean": 2.34, "tensor": [[2.19, 0.63, 0], [-0.31, 2.05, 0], [0, 0, 2.77]]}, {"site": "Mo", "mean": 4.84, "tensor": [[5.47, -0.06, 0], [1.02, 5.56, 0], [0, 0, 3.48]]}, {"site": "Te", "mean": 4.68, "tensor": [[5.03, -1.61, 0], [-0.79, 6.19, 0], [0, 0, 2.82]]}, {"site": "O1", "mean": -1.48, "tensor": [[-1.3, 1.05, 0.37], [0.92, -1.84, -0.65], [0.31, -0.52, -1.31]]}, {"site": "O2", "mean": -1.93, "tensor": [[-1.96, -0.16, 0.56], [-0.34, -1.99, 0.36], [0.39, 0.16, -1.85]]}, {"site": "O3", "mean": -2.51, "tensor": [[-3.08, 1.94, -0.65], [2.2, -3.07, 0.4], [-0.79, 0.51, -1.38]]}], "infrared_active_frequencies_cm-1": [60, 77, 97, 109, 129, 141, 143, 163, 178, 193, 202, 205, 222, 226, 253, 279, 301, 309, 310, 313, 325, 338, 355, 362, 370, 405, 415, 434, 450, 507, 637, 663, 677, 682, 701, 792, 908, 920, 973], "permittivity_that_each_adds": [0.0, 0.37, 0.07, 0.34, 0.32, 1.24, 0.09, 0.1, 0.12, 0.0, 0.76, 0.05, 0.0, 1.15, 0.77, 1.29, 0.21, 0.03, 0.0, 0.17, 0.25, 0.04, 0.19, 0.4, 0.35, 0.03, 0.12, 0.25, 0.23, 0.0, 0.05, 0.05, 0.26, 0.4, 0.22, 0.01, 0.11, 0.05, 0.02], "other_optical_frequencies_cm-1": [112, 146, 150, 260, 309, 318, 374, 387, 487, 730, 791, 979], "highest_polar_longitudinal_frequency_cm-1": 986}, "ground_state": {"method": "r²SCAN+rVV10", "program": "dft", "energy_above_hull_meV_per_atom": 11, "magnetic_order": "none"}, "notes_on_the_results": {"notes": ["Light that passes straight through the layers has indices of 2.111 and 2.179, which differ by 0.068.", "For a field straight across the layers the static permittivity is 6.48. Of the 10.1 that the ions add to the mean permittivity, 1.29 comes from the vibration at 279 cm⁻¹ (kinetic energy 46% Mg and 42% O), 1.24 from that at 141 cm⁻¹ (76% O and 14% Te) and 1.15 from that at 226 cm⁻¹ (39% O, 33% Te and 25% Mg). The lowest vibration that adds 0.1 or more is at 77 cm⁻¹ (57% Te, 26% O and 18% Mo), and adds 0.37. The polar vibrations' mean frequency, weighted by what each adds and taken over inverse squares, is 190 cm⁻¹.", "The lowest optical vibration's kinetic energy is 46% Mo, 27% Te and 26% O, and the highest one's 90% O."]}, "run_times": {"this_property": ["r²SCAN+rVV10 finite-difference Γ-point phonons with their ground state (18 atoms, 48 k-points): 95 s on 16 vCPUs (AMD EPYC).", "r²SCAN DFPT permittivity and Born charges with their ground state (18 atoms, 48 k-points, further k-points of its own for the field's response): 19 s on 16 vCPUs (AMD EPYC).", "Together these used 30 vCPU-minutes."]}}